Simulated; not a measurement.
{"formula": "ThOs4As12", "space_group": "Im-3", "property": "Seebeck coefficient against doping and temperature", "of": {"carriers": "holes"}, "method": {"name": "Boltzmann equation at a constant relaxation time, on r²SCAN's bands with spin–orbit coupling", "program": "The DFT code and BoltzTraP2 26.3.1", "known_error": "In our tests on 18 doped crystals with gaps under 1 eV in r²SCAN, it missed 76 measured coefficients by 24 μV/K in the median, and nine in ten by under 100."}, "notes": ["BoltzTraP2 interpolated the bands from 129 k-points that symmetry leaves distinct, and misses further points near the edges by about 2 meV.", "The undoped values hang on the gap, and the coefficient above all on the assumption that electrons and holes have the same relaxation time. At 300 K they hold only for a perfect crystal, since a real one's defects can outnumber so few carriers. At 300 K the coefficient can be tens of μV/K off, since the sums count no state over 18 kT from the Fermi level.", "Each mass is that of one parabolic band with as many holes and the same conductivity or Seebeck coefficient. Those are of the holes alone, and count the undoped crystal's own among them.", "While one sign of carrier conducts, the coefficient depends on how the relaxation time changes with energy, and not on its length. The second set of values has scattering in proportion to the density of states, which in doped crystals missed measurements by more, nearly always falling short, and sometimes had the wrong sign.", "Doping only moves the Fermi level in the static crystal's bands, which is crude at 10²¹ per cm³. Phonon drag and polarons are left out, and whether the crystal can be so doped or so heated isn't calculated."], "caution": "Some of these results are doubtful; see the notes after them.", "values": {"net_doping_per_cm3": [1e+18, 1e+19, 1e+20, 1e+21], "seebeck_coefficient_microvolt_per_K": {"300 K": [359, 175, 63, null], "600 K": [374, 270, 117, 43], "900 K": [213, 263, 165, 66]}, "seebeck_coefficient_with_scattering_by_density_of_states_microvolt_per_K": {"300 K": [306, 127, 27, null], "600 K": [369, 203, 57, -40], "900 K": [277, 233, 91, -24]}, "conductivity_over_relaxation_time_1e18_per_ohm_m_s": {"300 K": [0.08, 0.79, 7.4, null], "600 K": [0.11, 0.76, 7.1, 33], "900 K": [0.6, 0.96, 6.1, 28]}, "undoped_seebeck_coefficient_microvolt_per_K": {"300 K": 414, "600 K": 267, "900 K": 200}, "undoped_seebeck_coefficient_with_scattering_by_density_of_states_microvolt_per_K": {"300 K": 862, "600 K": 424, "900 K": 282}, "undoped_conductivity_over_relaxation_time_1e18_per_ohm_m_s": {"300 K": 0.00013, "600 K": 0.061, "900 K": 0.58}, "undoped_carriers_of_each_sign_per_cm3": {"300 K": 1300000000000000.0, "600 K": 6.6e+17, "900 K": 7.1e+18}, "fermi_level_below_the_valence_band_top_eV": {"300 K": [-0.04, 0.03, 0.19, null], "600 K": [-0.13, -0.01, 0.18, 0.49], "900 K": [-0.11, -0.06, 0.13, 0.43]}, "conductivity_mass_in_electron_masses": {"300 K": [0.35, 0.36, 0.38, null], "600 K": [0.37, 0.37, 0.4, 0.85], "900 K": [0.42, 0.42, 0.47, 1.0]}, "seebeck_mass_in_electron_masses": {"300 K": [0.35, 0.36, 0.46, null], "600 K": [0.4, 0.41, 0.47, 0.73], "900 K": [0.46, 0.46, 0.51, 0.75]}, "highest_power_factor_over_relaxation_time_1e10_W_per_m_K2_s": {"300 K": 3.0, "600 K": 9.6, "900 K": 17}, "doping_at_that_power_factor_per_cm3": {"300 K": 8e+19, "600 K": 1e+20, "900 K": 2e+20}, "seebeck_coefficient_at_that_power_factor_microvolt_per_K": {"300 K": 72, "600 K": 113, "900 K": 132}, "with_a_coefficient_of_at_least_100_microvolt_per_K": {"highest_power_factor_over_relaxation_time_1e10_W_per_m_K2_s": {"300 K": 2.8}, "doping_at_that_power_factor_per_cm3": {"300 K": 4e+19}, "seebeck_coefficient_at_that_power_factor_microvolt_per_K": {"300 K": 101}}, "gap_of_these_bands_eV": 0.53}, "structure": {"cell": {"a": 8.56}, "sites": [["Th", "2a", 0, 0, 0], ["Os", "8c", 0.25, 0.25, 0.25], ["As", "24g", 0, 0.1487, 0.347]], "relaxed_in": "r²SCAN", "starting_structure": "a calculated one from the Materials Project"}, "ground_state": {"method": "r²SCAN", "program": "dft", "energy_above_hull_meV_per_atom": 0, "magnetic_order": "none"}, "notes_on_the_results": {"notes": ["The undoped crystal's own electrons and holes change the coefficient by 10 μV/K or more up to 10¹⁸ per cm³ at 600 K and up to 10¹⁹ at 900 K, and the second set's often at heavier doping and lower temperature too. Those values hang on the gap, and on giving electrons and holes the same relaxation time. r²SCAN usually makes a gap too narrow. HSE06 gives these bands a gap of 0.65 eV.", "The bands have a gap of 0.53 eV, against a gap of 0.58 eV without spin–orbit coupling. r²SCAN puts empty f bands too low and filled ones too high, so these results would be unreliable if the narrow f bands of Th lay near a band edge, which this calculation doesn't tell.", "Within 0.3 eV of their top, the valence bands have maxima at Γ (one valley) and at Γ (one valley, 0.12 eV lower).", "A null Seebeck coefficient at one doping is where the Fermi level would lie over 0.5 eV beyond the gap, which wasn't calculated.", "The highest power factor is sought among the dopings of 10¹⁷ to 10²¹ per cm³ that give the coefficient the carriers' own sign, and leave the Fermi level within 0.5 eV of the gap. At 300 K its coefficient is under 100 μV/K in size, so the carriers' own conduction of heat would leave a poor thermoelectric.", "The remaining notes are on the crystal's structure and ground state.", "At its size, the gap in r²SCAN is typically 20 to 40% too narrow, by our tests, and can be under half the real one."]}, "run_times": {"this_property": ["r²SCAN+SOC single point with band energies, 3 runs (17 atoms, 4×4×4 k-mesh): from 21 s (bands at 11 k-points) to 91 s (bands at 77 k-points) on 16 vCPUs (Intel Xeon), summing to 3.1 min.", "BoltzTraP2, band interpolation and Boltzmann transport (17 atoms, 14 bands, 129 irreducible k-points): 4 s on 4 vCPUs (AMD EPYC).", "BoltzTraP2, band interpolation and search for valleys (17 atoms, 14 bands, 129 irreducible k-points): 2 s on 4 vCPUs (AMD EPYC).", "Together these used 50 vCPU-minutes."]}}